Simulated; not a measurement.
{"formula": "Zn2GeSiN4", "space_group": "P2_1", "property": "point defect", "of": {"defect": "Si on Ge's site"}, "method": {"name": "r²SCAN supercell at one k-point, searched from several starting structures in PBEsol, corrected for its size, and set against HSE06's band edges", "program": "VASP 6.6.1, with our DFT code for the band edges and the permittivity, and pydefect 0.10.1 for the correction"}, "notes": ["Charges from +2 to −2 were calculated, in a supercell of 64 atoms whose images lie 9.7 Å apart. There, at one mean-value k-point, away from Γ, VASP relaxed 15 defect structures with PBEsol, and then, with r²SCAN, the best at each charge that the defect held. A relaxation stops, often at its first step in the second functional, once it is predicted to gain under 4 meV more in the first or 8 meV in the second, and that gain is counted. One that runs out of steps may have up to 50 meV left. The size correction (after Kumagai and Oba) uses a static permittivity of 9.3 to 10.1 by axis.", "An electron that might trap itself beside it wasn't sought. Only the nearest neighbours are listed, so longer bonds may be left out. HSE06 often makes so wide a gap too narrow, by a few tenths of an eV or, in the widest, by over 2 eV, so levels may lie further from one edge or both than is given, and one just inside the true gap may be missed. The edges' error also passes into the formation energies of charged states, and of those with a shallow or localised carrier.", "The remaining notes are on the crystal's structure and ground state.", "The gap in r²SCAN is typically 20 to 30% too narrow, by our tests."], "caution": "Some of these results are doubtful; see the notes after them.", "structure": {"cell": {"a": 5.343, "b": 5.098, "c": 6.342, "beta": 90.25}, "sites": [["Zn", "2a", 0.0787, 0, 0.3721], ["Zn", "2a", 0.4106, 0.5009, 0.8788], ["Ge", "2a", 0.4245, 0.503, 0.3704], ["Si", "2a", 0.0742, -0.0011, 0.8786], ["N", "2a", 0.0573, 0.3423, 0.9035], ["N", "2a", 0.091, 0.4007, 0.3482], ["N", "2a", 0.3864, 0.8991, 0.8603], ["N", "2a", 0.4361, 0.8653, 0.3879]], "relaxed_in": "r²SCAN", "starting_structure": "a calculated one from the Materials Project"}, "values": {"host_band_gap_eV": 4.16, "stable_charges": [0], "transition_levels": [], "formation_energy_with_fermi_level_at_valence_band_top_eV": {"0": -0.1}, "formation_energy_with_fermi_level_in_mid_gap_eV": -0.1, "growth_for_these_energies": {"chemical_potentials_from_elements_at_0_K_eV": {"Si": -2.52, "Ge": 0.0}, "in_equilibrium_with": ["the phases into which the crystal would decompose, in its place", "elemental Ge", "elemental Zn", "solid ZnGeN₂ from the Materials Project", "solid ZnSiN₂ from the Materials Project"]}}, "ground_state": {"method": "r²SCAN", "program": "our DFT code", "energy_above_hull_meV_per_atom": 6, "magnetic_order": "none"}, "notes_on_the_results": {"notes": ["Aligned by the mean electrostatic potential, HSE06's valence-band top lies 0.68 eV below r²SCAN's, and its conduction-band bottom 0.26 eV above r²SCAN's, whose gap is 3.22 eV with the supercell's settings. Unless it is said below, a deep level stays put while those edges move, so its depth changes by that edge's shift.", "The defect is neutral at every Fermi level, with no level in the gap.", "At a charge of 0, it has 4 N at 1.75 Å, where Ge had 4 N at 1.85 Å.", "By these energies the crystal can't form from N₂ at 1000 K and 1 bar (−1.03 eV for N), so, of the growths that its competing phases allow, the one that needs the least of that gas is taken, whether or not it is the best. These energies put the crystal 6 meV per atom above its competing phases of other formulas, which is within the functional's error, so it is taken as level with them, which narrows the chemical potentials' range or fixes them."], "on_the_method": {"known_error": "This sort of defect wasn't checked systematically, but donors' levels deeper than 0.1 eV were 0.4 eV from measured ones on average, and anion vacancies' 0.6 eV; formation energies were 0.5 eV off for Schottky and Frenkel pairs, nearly all in halides, and a like calculation of neutral oxygen vacancies was 0.8 eV off."}}, "run_times": {"this_property": ["Our DFT code, r²SCAN single point (16 atoms, 54 k-points): 17 s on 4 vCPUs (Intel Xeon Platinum 8259CL).", "Our DFT code, HSE06 single point with band energies (16 atoms, 36 k-points, bands at 3 k-points): 67 s on 16 vCPUs (Intel Xeon).", "Our DFT code, r²SCAN single point with band energies (16 atoms, 108 k-points, bands at 4 k-points): 25 s on 4 vCPUs (Intel Xeon 6975P-C).", "Our DFT code, r²SCAN DFPT Γ-point phonons, permittivity and Born charges with their ground state (16 atoms, 54 k-points, further k-points of its own for the field's response): 1.7 min on 4 vCPUs (Intel Xeon 6975P-C).", "pydefect, finite-size charge corrections, 14 runs: 1 to 5 s each on 4 vCPUs, summing to 36 s.", "Its runs, timed or not, include those on the perfect crystal, and any on an element, but not those behind its hull of competing phases."]}}